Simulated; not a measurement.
{"formula": "YbRu", "space_group": "Pm-3m", "property": "Bader charges", "method": {"name": "r²SCAN, with Bader's analysis of the density", "program": "our DFT code", "known_error": "In our tests on over 100 crystals, our DFT code's and VASP's mean charges of an element differed by 0.01 e in the median, and by about 0.3 e at most, in perchlorates, where our DFT code's match a calculation with all the electrons."}, "notes": ["A Bader charge is not an oxidation state: in a salt it's usually smaller, and in an alloy it also counts how the atoms share the space.", "Our own script averages the atoms' charges, and gives any maximum of the density on a bond between two like atoms of a non-metal or metalloid to those atoms.", "Electrons between the atoms, as in an electride, count as an atom's unless the density has a maximum there.", "The values leave out spin–orbit coupling.", "The remaining notes are on the crystal's structure and ground state.", "r²SCAN binds trivalent Yb too weakly, by about 0.6 eV for each Yb atom beyond its usual error, and divalent YbCl₂ by 0.4, in our tests against measurement. It also puts Yb's filled 4f levels too high, which narrows the gap of a compound of divalent Yb or closes it.", "r²SCAN can give a metal moments that are too large, or that the real one lacks, and can choose the wrong order."], "structure": {"cell": {"a": 3.331}, "sites": [["Yb", "1a", 0, 0, 0], ["Ru", "1b", 0.5, 0.5, 0.5]], "relaxed_in": "r²SCAN", "starting_structure": "a calculated one from the Materials Project"}, "values": {"mean_charges_e": {"Yb": 1.3, "Ru": -1.3}, "mean_basin_volumes_Å3": {"Yb": 14.2, "Ru": 22.8}}, "ground_state": {"method": "r²SCAN", "program": "our DFT code", "energy_above_hull_meV_per_atom": 140, "magnetic_order": "antiferromagnetic"}, "run_times": {"this_property": ["Our DFT code, r²SCAN single point with Bader charges (4 atoms, 14×14×14 k-mesh, spin-polarised): 3.4 min on 4 vCPUs (Intel Xeon)."]}}